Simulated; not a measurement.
{"formula": "BaCu(TeO3)2", "space_group": "C2/c", "property": "orbital make-up of the electronic states", "method": {"name": "r²SCAN+U (U = 3 eV on Cu), with Löwdin's projections of the states", "program": "our DFT code", "known_error": "In our tests on eleven compounds of Cr to Ni, VASP's U, which acts on other orbitals than our DFT code's, gave the d states 1 to 9 points more of the valence edge, in one made the lowest empty state another band's, and moved the d states' centre up by up to 0.4 eV and the anion's p down by up to 0.6 in the five where those were compared, while another choice of orbitals often changes a share by 10 to 60% of itself."}, "notes": ["Our DFT code projects the states on free atoms' orbitals, made orthogonal by Löwdin's method, and our own script averages over energy, so counts and shares are approximate.", "A shell's centre is the mean energy of the middle 80% of its filled states, over all its element's atoms, and its marks are the means around their 10% and 90% points. Its count includes its share of the bonds, so a formally empty shell has one too.", "What a shell has below the lowest energy that is counted, as in the 2s bands of N, O and F, is left out, so its count can be short.", "Energies are from the valence-band top, and states are counted down to −12 eV, or −17 for Ba 5p and Te 5s. A shell may have gaps between its marks, so its centre is a mean and needn't be a level. Weight in a distant band can pull a mark far out, and the centre too.", "The U lowers the filled states of the shell that it acts on and raises the empty ones, so these figures depend on its size.", "The shares of the highest filled and the lowest empty state are means over any states that are degenerate with them. Those within 0.3 eV can differ, since a flatter band nearby can outweigh that state.", "The rest of the states lies in shells that aren't named, such as most elements' outer s, or in no orbital, as between the atoms. Most metals' empty p shells aren't projected on, so their neighbours' counts and shares take in part of that weight.", "The empty d shell of Ba is projected on for the shares, and not for the counts.", "The d shell of Ba is wide enough to take in part of the neighbours' states, so its weight in the filled states can be too high.", "These states are calculated without spin–orbit coupling, which would split Ba 5p and Te 5p.", "The remaining notes are on the crystal's structure and ground state.", "In our tests on ten oxides and oxychlorides of divalent Cu, the gap in r²SCAN with a U missed measured ones by 0.4 eV on average, and was from 1.0 too narrow to 0.4 too wide.", "r²SCAN+U can choose the wrong magnetic order, or give one to a crystal that really has none."], "caution": "The crystal's structure or ground state is in some doubt; see the notes after the results.", "structure": {"cell": {"a": 8.363, "b": 5.309, "c": 16.108, "beta": 90.11}, "sites": [["Ba", "4e", 0, 0.037, 0.25], ["Cu", "4a", 0, 0, 0], ["Te", "8f", 0.1517, 0.4995, 0.415], ["O", "8f", 0.0494, 0.1876, 0.9012], ["O", "8f", 0.0337, 0.2967, 0.0711], ["O", "8f", 0.1883, 0.4379, 0.3041]], "relaxed_in": "r²SCAN+U (U = 3 eV on Cu)", "starting_structure": "a calculated one from the Open Quantum Materials Database"}, "values": {"filled_shells": {"Ba 5p": {"electrons_per_atom": 5.9, "centre_eV": -10.47, "lower_mark_eV": -10.6, "upper_mark_eV": -9.6}, "Cu 3d": {"electrons_per_atom": 9.2, "centre_eV": -3.52, "lower_mark_eV": -5.5, "upper_mark_eV": -1.6}, "Te 5s": {"electrons_per_atom": 1.3, "centre_eV": -8.04, "lower_mark_eV": -9.9, "upper_mark_eV": -0.9}, "Te 5p": {"electrons_per_atom": 2.0, "centre_eV": -4.01, "lower_mark_eV": -6.0, "upper_mark_eV": -1.2}, "O 2p": {"electrons_per_atom": 5.1, "centre_eV": -2.39, "lower_mark_eV": -5.7, "upper_mark_eV": -0.7}}, "shares_within_0.3_eV_of_the_valence_band_top_percent": {"O 2p": 73, "Cu 3d": 13, "Te 5p": 5, "Te 5s": 4, "Ba 5d": 1, "the rest": 3}, "shares_within_0.3_eV_of_the_conduction_band_bottom_percent": {"Cu 3d": 61, "O 2p": 31, "Te 5p": 2, "Ba 5d": 1, "the rest": 5}, "shares_of_the_highest_filled_state_percent": {"O 2p": 75, "Cu 3d": 14, "Te 5s": 4, "Te 5p": 2, "Ba 5d": 1, "the rest": 3}, "shares_of_the_lowest_empty_state_percent": {"Cu 3d": 61, "O 2p": 29, "Te 5p": 2, "Ba 5d": 1, "the rest": 6}}, "ground_state": {"method": "r²SCAN+U", "program": "our DFT code", "energy_above_hull_meV_per_atom": 24, "magnetic_order": "antiferromagnetic"}, "notes_on_the_results": {"notes": ["The highest energy at which Ba 5p holds most of the states is −10.34 eV, and the next band begins 0.50 eV above that.", "The remaining notes are on the crystal's structure and ground state.", "The electrons with a U may settle in several states, and this is the lowest that a search found in this cell."]}, "run_times": {"this_property": ["Our DFT code, r²SCAN+U single point with density of states, 2 runs (40 atoms, 45 k-points, 308-point k-mesh for the density of states, spin-polarised): 7.5 to 8.5 min each on 16 vCPUs (AMD EPYC).", "Of these, the runs added for the analysis of the shells (methods run: r²SCAN+U) used 2.0 vCPU-hours.", "Of these, the runs added for the analysis of the band edges (methods run: r²SCAN+U) used 2.3 vCPU-hours.", "A calculation may also rest on runs that weren't added for it."]}}